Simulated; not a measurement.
{"formula": "Cr", "space_group": "Im-3m", "property": "the elastic constants, and the bulk, shear and Young's moduli", "method": {"name": "small strains, starting from the crystal as relaxed in OFR2", "program": "VASP 6.6.1", "run_in": "OFR2", "as_run": ["VASP strained the relaxed crystal, in OFR2."], "in_general": "The cell is strained slightly along each independent direction, its atoms are relaxed, and the elastic constants are read from the stresses, in the ground state's own method and magnetic order. The moduli are Hill's means for a dense polycrystal at 0 K. They say how a perfect crystal gives at first, and nothing of when it yields or breaks. Our DFT code, VASP or ABINIT gives the forces and stresses, and our own scripts fit the constants to them. Outside our DFT code they also relax the atoms, and they correct VASP's stress for its cutoff."}, "notes": ["VASP strained the relaxed crystal, in OFR2."], "values": {"bulk_modulus_in_GPa": 156, "shear_modulus_in_GPa": 137, "Young's_modulus_in_GPa": 317}, "structure": {"cell": {"a": 2.863}, "sites": [["Cr", "2a", 0, 0, 0]], "relaxed_in": "OFR2", "starting_structure": "a measured one from the Crystallography Open Database"}, "notes_on_the_results": {"notes": ["Elastic constants in GPa (atoms relaxed under strains of about 2%): C₁₁ = 414, C₁₂ = 27.3, C₄₄ = 108.", "A polycrystal, by Hill's mean: bulk modulus 156 GPa, shear modulus 137 GPa, Young's modulus 317 GPa, Poisson's ratio 0.16."]}, "run_times": {"this_calculation": ["The learned potential PET-OMat, finite-difference Hessian to precondition DFT's relaxation, 3 runs (2 atoms): 1 s each on 4 vCPUs (AMD EPYC), summing to 3 s.", "VASP, OFR2 relaxation in a fixed cell for the elastic constants, 2 runs (2 atoms, 28×28×28 k-mesh, spin-polarised, 1 step): 11 to 44 min each on 32 vCPUs (Intel Xeon).", "VASP, OFR2 relaxation in a fixed cell for the elastic constants (2 atoms, 28×28×28 k-mesh, spin-polarised, 1 step): 3.0 min on 16 vCPUs (AMD EPYC).", "Together these used 30 vCPU-hours."]}}